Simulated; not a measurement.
{"formula": "Tl2CaSnCl6", "space_group": "R3", "property": "spin–orbit splittings at the band edges", "method": {"name": "r²SCAN with spin–orbit coupling", "program": "dft", "known_error": "In our tests on 11 semiconductors with no atom heavier than tellurium, r²SCAN's split-off energies were typically 5% under the measured ones (in Carrier and Wei, arXiv:cond-mat/0403409), while its gaps are usually too narrow, and its spin splittings have had only one test against measurement (Sakano et al., arXiv:1205.3005)."}, "notes": ["The bands, and so the gap, were made self-consistent with spin–orbit coupling, with no atom moved.", "Coordinates of k are in the reciprocal axes of the conventional cell.", "The remaining notes are on the crystal's structure and ground state.", "Without spin–orbit coupling, the gap in r²SCAN+rVV10 of a halide of Tl or Pb is typically about 10% too narrow.", "With spin–orbit coupling a gap in r²SCAN+rVV10 is usually too narrow, so it needn't be nearer the real one than the gap without."], "values": {"r²SCAN_gap_without_the_coupling_eV": 3.46, "r²SCAN_gap_with_the_coupling_eV": 3.29, "valence_top_at": "zone-boundary point k = (0, 0, 1.5)", "conduction_bottom_at": "near k = (0.08, −0.04, 1.5)", "valence_spin_splitting_meV": 0, "valence_spin_splitting_coefficient_α_eV_Å": "under 0.05", "conduction_spin_splitting_meV": 25, "conduction_spin_splitting_coefficient_α_eV_Å": 0.19}, "structure": {"cell": {"a": 7.66, "c": 17.806}, "sites": [["Tl", "3a", 0, 0, 0], ["Tl", "3a", 0, 0, 0.5001], ["Ca", "3a", 0, 0, 0.7334], ["Sn", "3a", 0, 0, 0.2344], ["Cl", "9b", 0.0862, 0.7434, 0.8078], ["Cl", "9b", 0.0877, 0.3652, 0.3058]], "relaxed_in": "r²SCAN+rVV10", "starting_structure": "a calculated one from the Alexandria database"}, "ground_state": {"method": "r²SCAN+rVV10", "program": "dft", "energy_above_hull_meV_per_atom": 49, "magnetic_order": "none"}, "notes_on_the_results": {"notes": ["Without the coupling, neither edge is a threefold level that lies clear of the other bands, so no split-off energy is given.", "Spins at the valence edge: the band's two branches lie within 1 meV of each other. Near the zone-boundary point k = (0, 0, 1.5) they have no splitting that is linear in k, or one with a coefficient under 0.05 eV Å. The fit gives about 0.011, which is too small to be resolved here.", "Spins at the conduction edge: the band's two branches lie 25 meV apart. The edge lies 0.068 Å⁻¹ from the zone-boundary point k = (0, 0, 1.5), where time reversal makes them meet, and 4.9 meV lower than the band there. Near that point they part by 2αk, with a linear coefficient α of 0.19 eV Å across [0 0 1] and 0.07 along it. The spins point towards the point or away from it, in a radial pattern. Their component along any one axis makes up at most 47% of their squared length, with each direction of k weighted by its splitting squared. Rashba's pattern makes up 2% of the spins' squared length, with the same weights."]}, "run_times": {"this_property": ["r²SCAN single point, 2 runs (10 atoms): 7 s (3×3×3 k-mesh) and 9 s (5×5×5 k-mesh) on 4 vCPUs.", "r²SCAN single point with band energies, 2 runs (10 atoms, 3×3×3 k-mesh): 8 s (bands at 3 k-points) and 12 s (bands at 41 k-points) on 4 vCPUs.", "r²SCAN+SOC single point with band energies (10 atoms, 3×3×3 k-mesh, with a search for the band edges over many further k-points): 32 s on 16 vCPUs (Intel Xeon).", "Together these used 11 vCPU-minutes."]}}